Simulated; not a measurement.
{"fragment": "HCl", "formula": "HCl", "face": "RuAl(110)", "about": "Part of a network of reactions for the thermal atomic layer deposition of RuAl on itself. The slab was cut from the crystal at rev-vdW-DF2's lattice (a = 2.993 Å), and is 6.3 Å thick, with its lowest 50% of atoms held and Al and Ru outermost. In rev-vdW-DF2 its surface energy is 42% above that of the lowest face that was tried, (100), at chemical potentials midway between those of the film's equilibria with its two neighbouring solids. In rev-vdW-DF2's tests of this slab with Cl, CO and an adatom, a finer k-mesh than the energies' moved an energy of adsorption by up to 0.007 eV (0.4%), a wider cell (where the site was the same) by 0.01 eV (0.6%), and more held layers by 0.05 eV (2.7%), where the percentages are of those energies' mean size. The clean slab has no moment in rev-vdW-DF2, but r²SCAN+rVV10 has a magnetic state that is 1 meV an atom lower, which isn't used.", "method": "Plane-wave PAW DFT. rev-vdW-DF2 made the structures and vibrations, from starts that learned potentials proposed, and r²SCAN+rVV10, optB88-vdW and RPBE are single points on those structures. optB88-vdW is close kin to rev-vdW-DF2, so their agreement shows little, and RPBE has no dispersion, so it binds large fragments too weakly. A star marks what is adsorbed. Each fragment is alone in its cell on a clean face, where a film that grows is crowded and rough. Energies are electronic, with no zero-point energy unless they say so. The slab is Al32Ru32, with its lowest 32 atoms held, in a cell of 1.01 nm² by 22.5 Å, with a dipole correction. Its k-mesh is 2×2 shifted for structures and 3×3 for energies, which are extrapolated from a Gaussian smearing of 0.2 eV. Each energy had a search for lower electronic states. rev-vdW-DF2's also tested for a magnet, and the other methods have spin only where it found one. Free molecules and solids were relaxed in rev-vdW-DF2 too, in cells and meshes of their own, and each method has one cutoff for them and the slab. Atoms count as bonded within 1.22 times the sum of their covalent radii plus 0.1 Å, and hollows of different stacking aren't told apart. Wavenumbers are with the slab held still, so by the reduced mass the stretch of a bond to one of its atoms is too low, by up to about half where that atom is much the lighter.", "search": "The learned potential PET-MAD relaxed 32 starts, which were made by docking it at random sites. It then tried 16 changes to the lowest. Another learned potential relaxed 48 more starts. DFT relaxed 2 of the proposed structures.", "known_errors": ["Against 9 binding energies of H, O and small molecules on Ru, Rh and Ir, derived from measurements, the mean absolute error was 0.33 eV (29% of the mean size) in rev-vdW-DF2, 0.49 (43%) in r²SCAN+rVV10, 0.33 (29%) in optB88-vdW and 0.29 (25%) in RPBE. In rev-vdW-DF2, all of them were too strong. RPBE's error is mostly that of NH₃ and two alkanes, which it binds too weakly or not at all. In rev-vdW-DF2, 7 differences between them of over 0.2 eV (0.61 on average) were 25% off, and 100% had the right sign. So rev-vdW-DF2 missed our pass mark (0.2 eV and 25%, with differences under 50% off and 85% right in sign). Trends between faces are barely tested. No measured case had a halogen, a precursor or a large ligand, or was on Mo or a compound.", "A random 75 early fragments were searched again, about three times as hard and from another seed. In rev-vdW-DF2 that found a state over 0.1 eV lower (3% of a mean formation energy) in 6 of them, by at most 0.8 eV. The larger ones among them had had about 50 to 65 starts on PET-MAD, where later ones have 112."], "first_starts_that_became_something_else_on_PET-MAD": {"Cl* + H*": 19}, "adsorption_energy_eV": {"reaction": "HCl(g) → HCl*", "rev-vdW-DF2": -0.41, "r²SCAN+rVV10": -0.5, "optB88-vdW": -0.42, "RPBE": 0.01, "range": "0.51 eV, 152% of their mean size (0.09 eV without RPBE)", "signs": "too near zero to tell"}, "desorption": {"about": "Whole, by detailed balance with an ideal gas, assuming that every collision sticks with no barrier, on 15 sites a nm². It may react sooner. The adsorbate's atoms vibrate harmonically on a rigid slab, with imaginary modes and those under 50 cm⁻¹ raised to that, which understates the entropy of what is loosely bound.", "°C": [200, 300, 400], "rev-vdW-DF2_zero_point_change_on_adsorbing_eV": 0.04, "free_energy_of_adsorption_at_10_Pa_eV": {"rev-vdW-DF2": [0.59, 0.78, 0.98], "r²SCAN+rVV10": [0.5, 0.7, 0.9], "optB88-vdW": [0.58, 0.78, 0.98]}, "log10_rate_constant_per_s": {"rev-vdW-DF2": [10.4, 11.0, 11.4], "r²SCAN+rVV10": [9.5, 10.2, 10.8], "optB88-vdW": [10.3, 11.0, 11.4], "range": [0.9, 0.8, 0.6]}, "unbound_at_this_structure_or_too_weakly_bound_for_a_rate_in": ["RPBE"]}, "in_rev-vdW-DF2": {"bonded": "Cl to 1 Ru", "bonds_to_the_slab_Å": {"Cl1–Ru(s)": [2.58]}, "own_bonds_Å": {"Cl1–H2": 1.3}, "bader_charge_e": 0.02, "bader_charges_e": {"Cl1": -0.27, "H2": 0.28}, "work_function_eV": {"clean": 4.91, "with_it": 4.49}, "d_band_centre_of_the_bonded_atoms_when_clean_eV": -0.83, "largest_move_of_a_slab_atom_Å": 0.11, "wavenumbers_cm-1": "54 56 130 156 378 2694", "structure_Å": "Cl1 0.00 0.00 2.65; H2 -0.73 -1.04 2.96; Ru(s) -0.02 -0.04 0.07"}, "run_times": ["a search for a fragment's poses with the learned potential PET-MAD (66 atoms): 145 s on 16 vCPUs (AMD EPYC).", "relaxations with a learned potential, and not DFT (66 atoms): 7 s on one shared H100.", "rev-vdW-DF2 relaxation of a slab, 3 runs (64 to 66 atoms): 22 to 212 s each on 16 vCPUs (AMD EPYC, Intel Xeon).", "rev-vdW-DF2 single point on a slab, with a search for lower electronic states, 3 runs (64 to 66 atoms): 40 to 566 s each on 16 vCPUs (AMD EPYC, Intel Xeon).", "r²SCAN+rVV10 single point on a slab, with a search for lower electronic states, 2 runs (64 to 66 atoms): 60 to 101 s each on 16 vCPUs (AMD EPYC).", "optB88-vdW single point on a slab, with a search for lower electronic states, 2 runs (64 to 66 atoms): 61 to 93 s each on 16 vCPUs (Intel Xeon).", "RPBE single point on a slab, with a search for lower electronic states, 2 runs (64 to 66 atoms): 17 to 22 s each on 16 vCPUs (AMD EPYC, Intel Xeon).", "rev-vdW-DF2 force constants of an adsorbate by finite differences in the DFT code (66 atoms): 272 s on 16 vCPUs (Intel Xeon)."]}